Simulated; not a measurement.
{"step": "CH3CH2OH* → CH3CHOH* + H*", "covered_by": "CH2CHCH2*, 3 in the cell, or 2.9 a nm²", "face": "Ir(111)", "about": "Part of a network of reactions for the thermal atomic layer deposition of Ir on itself. The slab was cut from the crystal at rev-vdW-DF2's lattice (a = 3.859 Å), and is 11.1 Å thick, with its lowest 67% of atoms held. In rev-vdW-DF2's tests of this slab with Cl, CO and an adatom, a finer k-mesh than the energies' moved an energy of adsorption by up to 0.02 eV (1.0%), a wider cell (where the site was the same) by 0.05 eV (2.3%), and more held layers by 0.06 eV (2.9%), where the percentages are of those energies' mean size.", "method": "Plane-wave PAW DFT in our DFT code. rev-vdW-DF2 made the structures and vibrations, from starts that learned potentials proposed, and r²SCAN+rVV10, optB88-vdW and RPBE are single points on those structures. optB88-vdW is close kin to rev-vdW-DF2, so their agreement shows little. RPBE has no dispersion, so it binds large fragments too weakly, to the slab and to each other. A star marks what is adsorbed. Energies are electronic, with no zero-point energy unless they say so. PET-MAD ran with D3 dispersion. The slab is Ir96, with its lowest 64 atoms held, in a cell of 1.03 nm² by 27.5 Å, with a dipole correction. Its k-mesh is 2×2 shifted for structures and 3×3 shifted for energies, which are extrapolated from a Gaussian smearing of 0.2 eV. Each energy had a search for lower electronic states. rev-vdW-DF2's also tested for a magnet, and the other methods have spin only where it found one. In a bond or a structure the slab's atoms are marked (s) and the layer's (l), and z is from the slab's highest atom under the layer alone. Atoms count as bonded within 1.22 times the sum of their covalent radii plus 0.1 Å, and hollows of different stacking aren't told apart. Wavenumbers are with the slab held still, so by the reduced mass the stretch of a bond to one of its atoms is too low, by up to about half where that atom is much the lighter. The layer is held still too, so the stretch of a heavy atom's bond to one of its light atoms can be several times too low. The layer's copies are spectators, and whatever the equation names is added to them. Every structure has that same count, which stay whole on the slab but are arranged anew, and its energy is taken against the layer alone, as its own search arranged it, which needn't be the lowest way. What is added can squeeze the spectators into the rest of a small cell, which can cost more than on a wide face at this coverage. Only a metal atom that is added, bare or in a complex, may bond to spectators, and not if one of its ligands is their like. Any other bond to one counts as another species, and so as another step. Whether such a layer would form, or last at a process's temperature, isn't tested here. Each reactant and product is at its lowest found, in a cell of its own with the whole layer.", "the_layer_alone_in_rev-vdW-DF2": {"copies_by_their_bonds": {"C to 1 Ir (×3)": 3}}, "search": "The learned potential PET-MAD began 18 scans and 40 guesses with the bonds half made, tried tops in 112 further arrangements of the spectators, and refined the lowest. DFT tried 3 of its lowest paths, and a lower one may exist. Moves between sites, of the spectators too, are taken to be faster than the step.", "known_errors": ["Against 15 barriers of small molecules on Ru, Rh, Ir and NiAl, derived from measurements (three are those of functionals that match molecular beams, one of them RPBE), the mean absolute error was 0.41 eV (46% of the mean size) in rev-vdW-DF2, 0.50 (55%) in r²SCAN+rVV10, 0.35 (39%) in optB88-vdW and 0.16 (18%) in RPBE. On average rev-vdW-DF2 put the 7 from the gas 0.56 eV (77%) too low, the 5 splittings on the surface 0.29 eV (31%) too low and the 3 recombinations 0.28 eV (22%) too high. In rev-vdW-DF2, 29 differences between them of over 0.2 eV (0.87 on average) were 58% off, and 86% had the right sign. So rev-vdW-DF2 missed our pass mark (0.2 eV and 25%, with differences under 50% off and 85% right in sign). RPBE met it. Trends between faces are barely tested. No measured case had a halogen, a precursor or a large ligand, or was on Mo or a silicide.", "That check is of clean faces. Among spectators only two values were checked, water's binding among O on Ru and CO's barrier to burning among O on Rh (with 0.44 of a layer, against the measured 0.5), and the mean absolute error was 0.18 eV (20% of the mean size) in rev-vdW-DF2, 0.33 (37%) in r²SCAN+rVV10, 0.18 (21%) in optB88-vdW and 0.27 (30%) in RPBE. These are too few for a pass.", "A lower arrangement may exist. A fragment that is no step's reactant has seldom had such a start.", "Of 161 random states and tops on covered faces, a search twice as long from another seed found one lower by over 0.1 eV for 29 (18%), by 1.12 eV at most, and only a higher one for 25. It found one for 1 of the 2 that had none.", "In 14 random cases with no spin in the narrower cells, VASP's r²SCAN+rVV10 gave the saddles' heights over their two ends within 0.008 eV of this program's on average (1.0% of their mean size), and 0.04 eV at worst."], "outcome": "The top is a saddle that was converged on DFT's forces, with a negative curvature along its mode. DFT relaxations from its two sides gave the structures before and after it. Those could stop at 0.05 eV/Å, so either may be a shelf and no true minimum.", "top_above_the_reactants_eV": {"covered": {"rev-vdW-DF2": 0.84, "r²SCAN+rVV10": 0.84, "optB88-vdW": 1.02, "RPBE": 1.43, "range": "0.59 eV, 57% of their mean size (0.18 eV without RPBE)"}, "clean": {"rev-vdW-DF2": 0.66, "r²SCAN+rVV10": 0.7, "optB88-vdW": 0.75, "RPBE": 0.69}}, "top_above_the_free_molecule_eV": {"covered": {"rev-vdW-DF2": 0.27, "r²SCAN+rVV10": 0.18, "optB88-vdW": 0.39, "RPBE": 1.8, "range": "1.62 eV, 245% of their mean size (0.21 eV without RPBE)", "signs": "agree"}, "clean": {"rev-vdW-DF2": -0.12, "r²SCAN+rVV10": -0.3, "optB88-vdW": -0.08, "RPBE": 0.72}}, "top_above_the_products_eV": {"covered": {"rev-vdW-DF2": 1.08, "r²SCAN+rVV10": 1.3, "optB88-vdW": 1.1, "RPBE": 0.85, "range": "0.45 eV, 42% of their mean size (0.22 eV without RPBE)"}, "clean": {"rev-vdW-DF2": 0.91, "r²SCAN+rVV10": 1.06, "optB88-vdW": 0.92, "RPBE": 0.69}}, "reaction_energy_eV": {"covered": {"rev-vdW-DF2": -0.24, "r²SCAN+rVV10": -0.46, "optB88-vdW": -0.08, "RPBE": 0.58, "range": "1.04 eV, 306% of their mean size (0.38 eV without RPBE)", "signs": "differ, but only by RPBE's"}, "clean": {"rev-vdW-DF2": -0.24, "r²SCAN+rVV10": -0.35, "optB88-vdW": -0.18, "RPBE": 0.0}}, "rise_of_the_top_from_the_clean_face_eV": {"rev-vdW-DF2": 0.39, "r²SCAN+rVV10": 0.48, "optB88-vdW": 0.47, "RPBE": 1.08, "range": "0.69 eV, 114% of their mean size (0.09 eV without RPBE)", "signs": "agree"}, "rates": {"about": "By transition-state theory, at kT/h over the highest in free energy of the top and the two sides, with no tunnelling, diffusion or count of equivalent paths. Where two fragments meet, a constant is per site, and is to be multiplied by both coverages. The adsorbate's atoms vibrate harmonically on a rigid slab, with imaginary modes and those under 50 cm⁻¹ raised to that, which understates the entropy of what is loosely bound. They leave out the layer's own vibrations and the entropy of its arrangements.", "°C": [200, 300, 400], "forward": {"rev-vdW-DF2_zero_point_change_to_the_top_eV": -0.15, "rev-vdW-DF2_prefactor_over_the_top_at_300_°C_per_s": "6.1e+11", "log10_rate_constant_per_s": {"rev-vdW-DF2": [4.4, 5.7, 6.6], "r²SCAN+rVV10": [4.4, 5.7, 6.7], "optB88-vdW": [2.5, 4.1, 5.3], "RPBE": [-1.9, 0.5, 2.2], "range": [6.3, 5.2, 4.5], "range_without_RPBE": [1.9, 1.6, 1.4]}}, "backward": {"rev-vdW-DF2_zero_point_change_to_the_top_eV": -0.06, "rev-vdW-DF2_prefactor_over_the_top_at_300_°C_per_s": "3.8e+13", "log10_rate_constant_per_s": {"rev-vdW-DF2": [2.7, 4.6, 6.0], "r²SCAN+rVV10": [0.3, 2.7, 4.4], "optB88-vdW": [2.4, 4.4, 5.8], "RPBE": [5.1, 6.6, 7.7], "range": [4.8, 3.9, 3.3], "range_without_RPBE": [2.4, 1.9, 1.6]}}, "from_the_gas": {"about": "Of an ideal gas that is trapped at every collision, and then either leaves or takes this step, on 15 sites a nm². It assumes a free way to where the path begins, which may be a ready hole in the layer, so the real chance may be orders of magnitude lower.", "collisions_per_site_and_s_at_10_Pa": [12000.0, 11000.0, 10000.0], "log10_chance_per_collision_if_the_way_in_is_free": {"rev-vdW-DF2": [-5.9, -5.5, -5.2], "r²SCAN+rVV10": [-5.0, -4.7, -4.5], "optB88-vdW": [-7.2, -6.5, -6.0], "RPBE": [-22.2, -19.0, -16.6], "range": [17.2, 14.3, 12.1], "range_without_RPBE": [2.2, 1.8, 1.5]}}}, "in_rev-vdW-DF2": {"apart": {"CH3CH2OH*": "no bond to the slab", "CH3CHOH*": "C to 1 Ir; O to 1 Ir", "H*": "H to 1 Ir"}, "along_the_path": {"before": {"eV_against_the_top_on_the_structures_mesh": -0.74, "parting_C5–H7_Å": 1.12, "bonded": "no bond to the slab"}, "top": {"eV_against_the_top_on_the_structures_mesh": 0.0, "parting_C5–H7_Å": 1.55, "bonded": "C to 1 Ir; H to 1 Ir"}, "after": {"eV_against_the_top_on_the_structures_mesh": -0.4, "parting_C5–H7_Å": 2.27, "bonded": "C to 1 Ir; H to 3 Ir"}}, "at_the_top": {"bonds_to_the_slab_Å": {"C5–Ir(s)": [2.43], "H7–Ir(s)": [1.68]}, "own_bonds_Å": {"C1–H2": 1.1, "C1–H3": 1.1, "C1–H4": 1.1, "C1–C5": 1.51, "C5–H6": 1.09, "C5–O8": 1.38, "O8–H9": 0.99}, "bader_charge_e": 0.05, "bader_charges_e": {"C1": 0.03, "H2": 0.01, "H3": 0.02, "H4": 0.02, "C5": 0.45, "H6": 0.06, "H7": 0.0, "O8": -1.07, "H9": 0.53}, "work_function_eV": {"the_layer_alone": 4.14, "with_it": 4.45}, "wavenumbers_cm-1": "828i 75 88 106 202 208 235 394 434 466 575 853 908 994 1061 1142 1237 1330 1355 1412 1427 1795 2934 2994 3020 3028 3285", "to_the_nearest_spectators_Å": ["H6–H(l) 1.95", "H2–H(l) 2.21", "H2–H(l) 2.21"], "structure_Å": "C1 0.00 0.00 3.17; H2 0.93 0.50 2.88; H3 0.09 -0.32 4.22; H4 -0.83 0.72 3.09; C5 -0.25 -1.22 2.31; H6 0.59 -1.93 2.33; H7 -0.56 -0.26 1.14; O8 -1.47 -1.77 2.64; H9 -1.66 -2.50 1.99; Ir(s) 0.01 -1.24 -0.10; H(l) 1.46 -3.66 2.53; H(l) 2.12 2.23 2.18; H(l) 2.65 -0.84 2.48"}}, "notes": ["CH3CH2OH* is bound differently on the clean face (O to 1 Ir), so the two faces' values are of unlike states.", "In RPBE the reactant lies above the free molecule at this structure, so barriers and rates from that state mean little there."], "doubts": ["The barrier to getting through the layer from the gas has no estimate here, and may be what limits this step."], "run_times": ["a search for a fragment's layers with the learned potential PET-MAD (152 atoms): 3,305 s on 16 vCPUs (AMD EPYC).", "anneals by molecular dynamics, and relaxations with a learned potential, and not DFT (120 atoms): 92 s on one shared H100.", "relaxations with a learned potential, and not DFT (120 atoms): 2 s on one shared H100.", "rev-vdW-DF2 relaxation of a slab in our DFT code, 4 runs (120 atoms): 122 to 184 s each on 16 vCPUs (AMD EPYC).", "rev-vdW-DF2 single point on a slab in our DFT code, with a search for lower electronic states, 4 runs (120 to 129 atoms): 62 to 1,627 s each on 16 vCPUs (AMD EPYC, Intel Xeon).", "a search for a fragment's poses with the learned potential PET-MAD (105 atoms): 680 s on 16 vCPUs (AMD EPYC).", "a search for a step's saddles with the learned potential PET-MAD, 2 runs (105 to 129 atoms): 1,580 to 2,654 s each on 16 vCPUs (AMD EPYC, Intel Xeon).", "a search for a fragment's poses among spectators with the learned potential PET-MAD (129 atoms): 581 s on 16 vCPUs (Intel Xeon).", "rev-vdW-DF2 search for a saddle and its ends in our DFT code, with the learned potential PET-MAD choosing the steps (129 atoms): 3,107 s on 16 vCPUs (Intel Xeon).", "r²SCAN+rVV10 single point on a slab in our DFT code, with a search for lower electronic states, 2 runs (120 to 129 atoms): 291 to 332 s each on 16 vCPUs (AMD EPYC, Intel Xeon).", "optB88-vdW single point on a slab in our DFT code, with a search for lower electronic states, 2 runs (120 to 129 atoms): 81 to 173 s each on 16 vCPUs (AMD EPYC, Intel Xeon).", "RPBE single point on a slab in our DFT code, with a search for lower electronic states, 2 runs (120 to 129 atoms): 95 to 158 s each on 16 vCPUs (AMD EPYC, Intel Xeon).", "rev-vdW-DF2 force constants of an adsorbate by finite differences in our DFT code, 2 runs (129 atoms): 829 to 2,441 s each on 16 vCPUs (Intel Xeon)."]}